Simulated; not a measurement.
{"formula": "La11V4O26", "space_group": "P-1", "property": "electric field gradients and quadrupole couplings", "method": {"name": "r²SCAN+U (U = 1 eV on V)", "program": "dft", "known_error": "In our tests on 74 crystals, none a known magnet or with a U, 83 quadrupole couplings lay typically 10% from the measured ones, but small ones can be far off, and in four salts with nearly degenerate d orbitals Fe's Mössbauer splittings were mostly 1.6 to 3 times too large."}, "notes": ["The gradients are for atoms at rest. Vzz is the tensor's principal value of largest size. A coupling is the size of eQVzz/h, for the isotope's tabulated quadrupole moment Q (Stone, IAEA, INDC(NDS)-0833, 2021). A site's number counts its element's sites in the structure's order.", "The gradients are those of the magnetic state, whose order, uneven filling of the orbitals or slight distortion can give a site a gradient or an asymmetry that the structure's symmetry forbids. Where it makes a site's atoms differ, the largest is given. An NQR line leaves out the hyperfine field of that order, which would split it.", "The remaining notes are on the crystal's structure and ground state.", "r²SCAN+U can choose the wrong magnetic order, or give one to a crystal that really has none.", "A U can give moments to a compound with one d electron that really has none, as it does the metal SrVO₃, and VO₂, whose ions really pair."], "caution": "Some of these results are doubtful; see the notes after them.", "structure": {"cell": {"a": 7.085, "b": 10.19, "c": 10.285, "alpha": 77.72, "beta": 71.59, "gamma": 69.95}, "sites": [["La", "1a", 0, 0, 0], ["La", "2i", 0.0885, 0.6545, 0.8397], ["La", "2i", 0.2199, 0.0156, 0.5951], ["La", "2i", 0.3238, 0.3635, 0.3412], ["La", "2i", 0.3766, 0.0291, 0.1934], ["La", "2i", 0.48, 0.6694, 0.0464], ["V", "2i", 0.0985, 0.318, 0.8075], ["V", "2i", 0.2219, 0.7276, 0.4567], ["O", "2i", 0.0152, 0.9058, 0.7995], ["O", "2i", 0.0188, 0.4627, 0.6963], ["O", "2i", 0.0308, 0.2704, 0.4989], ["O", "2i", 0.103, 0.7355, 0.0642], ["O", "2i", 0.1746, 0.392, 0.9158], ["O", "2i", 0.196, 0.9056, 0.406], ["O", "2i", 0.2663, 0.2736, 0.1684], ["O", "2i", 0.2684, 0.1552, 0.7519], ["O", "2i", 0.3238, 0.6841, 0.5974], ["O", "2i", 0.3607, 0.6311, 0.3242], ["O", "2i", 0.3619, 0.9199, 0.0095], ["O", "2i", 0.443, 0.5797, 0.8663], ["O", "2i", 0.4503, 0.1078, 0.3851]], "relaxed_in": "r²SCAN+U (U = 1 eV on V)", "starting_structure": "a calculated one from the Materials Project"}, "values": {"sites": {"La1": {"Vzz_1e21_V_per_m2": 29.0, "asymmetry": 0.38, "isotope": "139La", "quadrupole_coupling_size_MHz": 144, "highest_NQR_line_MHz": 30.4}, "La2": {"Vzz_1e21_V_per_m2": 17.7, "asymmetry": 0.84, "isotope": "139La", "quadrupole_coupling_size_MHz": 88.1, "highest_NQR_line_MHz": 17.4}, "La3": {"Vzz_1e21_V_per_m2": 13.2, "asymmetry": 0.7, "isotope": "139La", "quadrupole_coupling_size_MHz": 65.8, "highest_NQR_line_MHz": 13.4}, "La4": {"Vzz_1e21_V_per_m2": 12.6, "asymmetry": 0.91, "isotope": "139La", "quadrupole_coupling_size_MHz": 62.8, "highest_NQR_line_MHz": 12.2}, "La5": {"Vzz_1e21_V_per_m2": 11.0, "asymmetry": 0.62, "isotope": "139La", "quadrupole_coupling_size_MHz": 54.6, "highest_NQR_line_MHz": 11.2}, "La6": {"Vzz_1e21_V_per_m2": -12.8, "asymmetry": 0.73, "isotope": "139La", "quadrupole_coupling_size_MHz": 63.7, "highest_NQR_line_MHz": 12.9}, "V1": {"Vzz_1e21_V_per_m2": 4.68, "asymmetry": 0.6, "Vzz_axis": "at 88° to its shortest bond (to O)", "isotope": "51V", "quadrupole_coupling_size_MHz": 5.88, "highest_NQR_line_MHz": 1.21}, "V2": {"Vzz_1e21_V_per_m2": 5.1, "asymmetry": 0.61, "Vzz_axis": "at 89° to its shortest bond (to O)", "isotope": "51V", "quadrupole_coupling_size_MHz": 6.41, "highest_NQR_line_MHz": 1.32}, "O1": {"Vzz_1e21_V_per_m2": 1.34, "asymmetry": 0.43, "isotope": "17O", "quadrupole_coupling_size_MHz": 0.832, "highest_NQR_line_MHz": 0.241}, "O2": {"Vzz_1e21_V_per_m2": -0.91, "asymmetry": 0.92, "isotope": "17O", "quadrupole_coupling_size_MHz": 0.561, "highest_NQR_line_MHz": 0.15}, "O3": {"Vzz_1e21_V_per_m2": -1.94, "asymmetry": 0.7, "isotope": "17O", "quadrupole_coupling_size_MHz": 1.2, "highest_NQR_line_MHz": 0.333}, "O4": {"Vzz_1e21_V_per_m2": 2.2, "asymmetry": 0.31, "isotope": "17O", "quadrupole_coupling_size_MHz": 1.36, "highest_NQR_line_MHz": 0.402}, "O5": {"Vzz_1e21_V_per_m2": 2.58, "asymmetry": 0.2, "isotope": "17O", "quadrupole_coupling_size_MHz": 1.59, "highest_NQR_line_MHz": 0.474}, "O6": {"Vzz_1e21_V_per_m2": 2.31, "asymmetry": 0.39, "isotope": "17O", "quadrupole_coupling_size_MHz": 1.43, "highest_NQR_line_MHz": 0.418}, "O7": {"Vzz_1e21_V_per_m2": -0.85, "asymmetry": 0.74, "isotope": "17O", "quadrupole_coupling_size_MHz": 0.526, "highest_NQR_line_MHz": 0.145}, "O8": {"Vzz_1e21_V_per_m2": -1.44, "asymmetry": 0.9, "isotope": "17O", "quadrupole_coupling_size_MHz": 0.892, "highest_NQR_line_MHz": 0.24}, "O9": {"Vzz_1e21_V_per_m2": 1.71, "asymmetry": 0.9, "isotope": "17O", "quadrupole_coupling_size_MHz": 1.06, "highest_NQR_line_MHz": 0.285}, "O10": {"Vzz_1e21_V_per_m2": -2.01, "asymmetry": 0.14, "isotope": "17O", "quadrupole_coupling_size_MHz": 1.25, "highest_NQR_line_MHz": 0.372}, "O11": {"Vzz_1e21_V_per_m2": 1.34, "asymmetry": 0.12, "isotope": "17O", "quadrupole_coupling_size_MHz": 0.83, "highest_NQR_line_MHz": 0.248}, "O12": {"Vzz_1e21_V_per_m2": 1.04, "asymmetry": 1.0, "isotope": "17O", "quadrupole_coupling_size_MHz": 0.642, "highest_NQR_line_MHz": 0.17}, "O13": {"Vzz_1e21_V_per_m2": -1.59, "asymmetry": 0.37, "isotope": "17O", "quadrupole_coupling_size_MHz": 0.981, "highest_NQR_line_MHz": 0.287}}}, "ground_state": {"method": "r²SCAN+U", "program": "dft", "energy_above_hull_meV_per_atom": 0, "magnetic_order": "ferromagnetic", "kind_of_order_is_decided_in_this_method": false}, "notes_on_the_results": {"notes": ["By Löwdin's projections, V1's d orbitals hold 3.28 electrons, and dxy + dx²−y² − (dxz + dyz)/2 − dz² is −0.02, with z along the axis of Vzz; V2's d orbitals hold 3.27 electrons, and dxy + dx²−y² − (dxz + dyz)/2 − dz² is +0.11, with z along the axis of Vzz. These counts move charge from anions to cations, so they compare only between sites with like neighbours, and to about 0.03 electron. A positive imbalance makes Vzz more positive, but uneven p orbitals, which aren't counted, often outweigh it.", "At La1, La2, La3, La4, La5, La6, O1, O2, O3, O4, O5, O6, O7, O8, O9, O10, O11, O12 and O13, a coarser mesh of k-points may change the gradient by up to a quarter, or by 0.04 × 10²¹ V/m² where it is small.", "Where the asymmetry is near 1, Vzz's sign and axis say little.", "The remaining notes are on the crystal's structure and ground state.", "The magnetic order is undecided, since the lowest states are too close to rank with confidence.", "The electrons with a U may settle in several states, and this is the lowest that a search found in this cell.", "The ground state's Fermi level lies less than 0.1 eV above a gap of about 2.6 eV, with 1 electron between them for every 41 atoms, and less than 0.1 eV below a gap of about 0.7 eV, with 1 hole between them for every 41 atoms. A functional without exact exchange, or a high symmetry, can spread out a carrier that the real crystal traps.", "The crystal comes out as a metal with its U, which suits insulators: a U favours moments, and an order of charges or orbitals that would open a gap can be missed."]}, "run_times": {"this_property": ["r²SCAN+U single point with electric field gradients, 2 runs (41 atoms, spin-polarised): 4.0 min (96 k-points) and 21 min (168 k-points) on 16 vCPUs (AMD EPYC).", "r²SCAN+U single point (41 atoms, 144 k-points, spin-polarised): 3.6 min on 32 vCPUs (AMD EPYC).", "Together these used 8.5 vCPU-hours."]}}